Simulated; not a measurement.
{"formula": "K4Al3Si3O12Cl", "space_group": "P-43n", "property": "Bader charges", "method": {"name": "r²SCAN, with Bader's analysis of the density", "program": "our DFT code", "known_error": "In our tests on over 100 crystals, our DFT code's and VASP's mean charges of an element differed by 0.01 e in the median, and by about 0.3 e at most, in perchlorates, where our DFT code's match a calculation with all the electrons."}, "notes": ["A Bader charge is not an oxidation state: in a salt it's usually smaller, and in an alloy it also counts how the atoms share the space.", "Our own script averages the atoms' charges, and gives any maximum of the density on a bond between two like atoms of a non-metal or metalloid to those atoms.", "The remaining notes are on the crystal's structure and ground state.", "The gap in r²SCAN is typically 20 to 30% too narrow, by our tests."], "values": {"mean_charges_e": {"K": 0.87, "Al": 2.59, "Si": 3.34, "O": -1.7, "Cl": -0.86}, "mean_basin_volumes_Å3": {"K": 20.3, "Al": 3.5, "Si": 2.8, "O": 18.9, "Cl": 41.8}}, "structure": {"cell": {"a": 9.283}, "sites": [["K", "8e", 0.1878, 0.1878, 0.1878], ["Al", "6c", 0.25, 0.5, 0], ["Si", "6d", 0.25, 0, 0.5], ["O", "24i", 0.0207, 0.3557, 0.6536], ["Cl", "2a", 0, 0, 0]], "relaxed_in": "r²SCAN", "starting_structure": "a calculated one from the Materials Project"}, "ground_state": {"method": "r²SCAN", "program": "our DFT code", "energy_above_hull_meV_per_atom": 3, "magnetic_order": "none"}, "notes_on_the_results": {"notes": ["The basins leave out 8% of the cell, where the density is under 0.001 electrons per bohr³."]}, "run_times": {"this_property": ["Our DFT code, r²SCAN single point with Bader charges (46 atoms, 54 k-points): 20 s on 16 vCPUs (AMD EPYC)."]}}